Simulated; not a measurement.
{"formula": "SrClF", "space_group": "P4/nmm", "property": "relaxed structure and ground state", "method": {"name": "LAK", "program": "VASP 6.6.1", "in_general": "The crystal is relaxed with density functional theory in VASP, a plane-wave PAW code, using LAK, a meta-GGA functional, with spin. DFT starts from a learned potential's guess (PET-MAD or PET-OMat) where that lies near the starting structure, and from the starting structure too where the guess goes far. A few collinear magnetic orders are tried wherever a moment survives, and the relaxation keeps the starting symmetry unless such an order lowers it. All this is at 0 K, for perfectly ordered crystals, without zero-point energy, spin–orbit coupling, a Hubbard U or long-range dispersion forces. VASP gives the energies, forces and stresses, and our own optimiser moves the atoms and the cell, with the stress corrected for the finite cutoff."}, "values": {"volume_Å3_per_atom": 20.01, "density_g_per_cm3": 3.93, "formation_energy_eV_per_atom": -3.696, "band_gap_eV": 6.62, "least_direct_gap_eV": 6.62, "magnetic_order": "none"}, "structure": {"origin_choice": 2, "cell": {"a": 4.142, "c": 6.998}, "sites": [["Sr", "2c", 0.25, 0.25, 0.2017], ["Cl", "2c", 0.25, 0.25, 0.6447], ["F", "2a", 0.75, 0.25, 0]], "relaxed_in": "LAK", "starting_structure": "a measured one from the Crystallography Open Database", "before_relaxation": {"space_group": "P4/nmm", "origin_choice": 2, "cell": {"a": 4.126, "c": 6.958}, "sites": [["Sr", "2c", 0.25, 0.25, 0.2015], ["Cl", "2c", 0.25, 0.25, 0.6429], ["F", "2a", 0.75, 0.25, 0]]}}, "measured": ["Measured at an unlisted temperature: a = 4.126 Å and c = 6.958 Å (Sauvage, Acta Crystallographica B, 1974; COD 9013892). The relaxed volume is 1.4% larger. In the measured cell, the relaxed fractional coordinates put every atom within 0.02 Å of its measured place."], "notes_on_the_results": {"notes": ["Relaxed SrClF: space group P4/nmm, 6 atoms in the primitive cell, 20.01 Å³ per atom, 3.93 g/cm³", "Neighbours: Sr has 4 F at 2.51 Å and 5 Cl (1 at 3.10 and 4 at 3.12 Å). Cl has 5 Sr (1 at 3.10 and 4 at 3.12 Å). F has 4 Sr at 2.51 Å.", "Formation energy: −3.696 eV per atom, from fcc Sr (space group Fm-3m), Cl₂ molecules and F₂ molecules.", "Magnetism: no moments survive from a start with parallel spins.", "Band gap (LAK): 6.62 eV, direct, at Γ."]}, "run_times": {"this_calculation": ["VASP, LAK single point, 2 runs (6 atoms): 54 s (150 k-points) and 58 s (75 k-points, spin-polarised, light settings) on 4 vCPUs (AMD EPYC).", "The learned potential PET-OMat, finite-difference Hessian to precondition DFT's relaxation (6 atoms): 9 s on 4 vCPUs (AMD EPYC).", "VASP, LAK relaxation (6 atoms, 75 k-points, 3 steps): 2.6 min on 4 vCPUs (AMD EPYC).", "VASP, LAK single point with band energies (6 atoms, 72 k-points, bands at 69 k-points): 2.3 min on 4 vCPUs (AMD EPYC).", "Together these used 28 vCPU-minutes."]}}